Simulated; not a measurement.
{"formula": "Sc6CoGa2", "space_group": "P-62m", "property": "magnetic moments under pressure", "method": {"name": "r²SCAN, from cells of slightly less and more volume with the shape and atoms relaxed, at 0 K", "program": "dft", "known_error": "In our tests of r²SCAN on three strongly magnetic metals, the net moment's fall with pressure was within 12% of the measured one in two of them, but three times too small in YFe₂, and in 29 crystals whose d ln m/d ln V was 1 or more, another meta-GGA found no magnetic order in half, and typically differed by a factor of two in the rest."}, "notes": ["The remaining notes are on the crystal's structure and ground state.", "r²SCAN puts the magnetic metals Cr, Fe and Co too low in energy beside many of their compounds, so one that has been made can seem unstable, most of all where that element is among its competing phases.", "r²SCAN can give a metal moments that are too large, or that the real one lacks, and can choose the wrong order."], "structure": {"cell": {"a": 7.861, "c": 3.426}, "sites": [["Sc", "3f", 0.3974, 0, 0], ["Sc", "3g", 0.7514, 0, 0.5], ["Co", "1a", 0, 0, 0], ["Ga", "2d", "1/3", "2/3", 0.5]], "relaxed_in": "r²SCAN", "starting_structure": "a calculated one from the Alexandria database"}, "values": {"log_moment_slope_with_log_volume": 0.49, "hydrostatic_bulk_modulus_GPa": 76.5}, "ground_state": {"method": "r²SCAN", "program": "dft", "energy_above_hull_meV_per_atom": 53, "magnetic_order": "ferromagnetic"}, "notes_on_the_results": {"notes": ["With 2% less and more volume (steps of 0.02 in ln V), and the shape and atoms relaxed, in the same magnetic order, the pressure changes by +1.59 and −1.47 GPa, which is a bulk modulus of 76.5 GPa. Each 1% of volume changes a by 0.31% and c by 0.39%.", "The integral of the spin density's size, which is 0.50 μB per atom, changes by −0.98% when squeezed and by +0.96% when stretched, so d ln m/d ln V is 0.49. The net moment changes by −0.001 and +0.001 μB per formula unit."]}, "run_times": {"this_property": ["r²SCAN relaxation in a fixed cell, 5 runs (9 atoms, 735 k-points, spin-polarised): from 19 s (1 step) to 39 s (3 steps) on 16 vCPUs, summing to 2.5 min."]}}